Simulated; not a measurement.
{"formula": "La3SnO6", "space_group": "R-3", "property": "lattice thermal conductivity", "of": {"temperature_K": 300}, "method": {"name": "harmonic phonons by finite displacements in r²SCAN", "program": "Our DFT code for the forces and phonopy 4.13 for the interpolation, with our own scripts for the force constants and sums", "known_error": "In our tests of r²SCAN, 11 of 136 crystals with a measured structure had an imaginary mode, and in 7 crystals whose lowest mode was at 20i to 73i cm⁻¹, VASP's lay within 9 cm⁻¹ of it."}, "notes": ["Wavevectors q are in the reciprocal axes of the conventional cell.", "The values leave out spin–orbit coupling.", "The remaining notes are on the crystal's structure and ground state.", "The gap in r²SCAN is typically 20 to 30% too narrow, by our tests."], "caution": "Some of these results are doubtful; see the notes after them.", "values": {"conductivity_W_per_m_K": null}, "structure": {"cell": {"a": 10.299, "c": 11.44}, "sites": [["La", "18f", 0.0394, 0.2662, 0.203], ["Sn", "3a", 0, 0, 0], ["Sn", "3b", 0, 0, 0.5], ["O", "18f", 0.0274, 0.1756, 0.8899], ["O", "18f", 0.0363, 0.2359, 0.4068]], "relaxed_in": "r²SCAN", "starting_structure": "a calculated one from the Alexandria database"}, "ground_state": {"method": "r²SCAN", "program": "our DFT code", "energy_above_hull_meV_per_atom": 104, "magnetic_order": "none"}, "notes_on_the_results": {"notes": ["No conductivity was calculated, since the Boltzmann equation needs every phonon to be real.", "There are imaginary modes at 4 of the 4 wavevectors that were calculated. The lowest calculated mode is 119i cm⁻¹ at q = (1/2, 0, 1/2). It has 73% of its kinetic energy on O and 23% on Sn, and moves the atoms mostly perpendicular to c. O moves furthest. So the crystal would distort at 0 K, unless zero-point motion prevents it. Heat can make such a structure stable, which harmonic phonons can't show."]}, "run_times": {"this_property": ["Our DFT code, r²SCAN single point (20 atoms, 4×4×4 k-mesh): 13 s on 4 vCPUs (AMD EPYC).", "Our DFT code, r²SCAN single point, 95 runs: from 16 s (20 atoms, 4×4×4 k-mesh) to 52 s (40 atoms, 32 k-points) on 16 vCPUs (AMD EPYC), summing to 54 min.", "Our DFT code, r²SCAN DFPT permittivity and Born charges with their ground state (20 atoms, 54 k-points, further k-points of its own for the field's response): 26 s on 16 vCPUs (AMD EPYC).", "phonopy, phonon spectrum and thermal properties from given force constants (20 atoms): 10 s on 4 vCPUs (Intel Xeon).", "phonopy, phonon density of states from given force constants (20 atoms): 2 s on 4 vCPUs (Intel Xeon).", "Together these used 14 vCPU-hours."]}}